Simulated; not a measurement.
{"formula": "AcZrAsO2", "space_group": "Cmcm", "property": "relaxed structure and formation energy", "method": {"name": "r²SCAN", "program": "dft", "known_error": "On oxides and halides in our tests, it missed measured formation enthalpies by 0.07 eV per atom and volumes by 1% on average."}, "notes": ["A learned potential took the relaxation's first steps, and DFT finished it. No distortion of lower symmetry was looked for, except any that an order of spins or orbitals brings, so the crystal may be unstable against one.", "The values with spin–orbit coupling rest on a further run, with no atom moved. All the others leave it out.", "The hull is built from a list of measured and predicted phases of these elements, in the same method. Most of those were relaxed by a learned potential and then loosely by DFT, which in a few left the potential's cell as it was.", "In our tests the cohesive energies of 22 transition metals missed by 0.4 eV per atom on average, and a compound carries its elements' errors in proportion.", "Our list of phases has no other structure of this formula, so none was compared.", "Actinium has no stable isotope, so this crystal is radioactive.", "Its two gaps alone don't show whether spin–orbit coupling has inverted the bands."], "caution": "Some of these results are doubtful; see the notes after them.", "values": {"formation_energy_eV_per_atom": -2.93, "energy_above_hull_meV_per_atom": 28, "cohesive_energy_eV_per_atom": 6.48, "band_gap_eV": 0.0, "states_at_fermi_level_per_eV_per_atom": 0.01, "unenhanced_sommerfeld_coefficient_mJ_per_K2_per_mol_of_atoms": 0.02, "density_g_per_cm3": 7.7, "volume_Å3_per_atom": 18.33, "magnetic_order": "none", "formation_energy_with_spin_orbit_eV_per_atom": -2.928, "band_gap_with_spin_orbit_eV": 0.08, "dimensions_of_bonding": 3, "is_polar": false, "nearest_neighbours_Å": {"Zr–O": 2.04, "Ac–O": 2.6, "Zr–As": 2.77}, "neighbours": {"Ac": "6 O (4 at 2.60 and 2 at 2.64 Å) and 3 As (1 at 3.34 and 2 at 3.49 Å)", "Zr": "2 O at 2.04 Å (180° apart) and 4 As at 2.77 Å [ZrO₂As₄ octahedron]", "As": "4 Zr at 2.77 Å and 3 Ac (1 at 3.34 and 2 at 3.49 Å)", "O": "1 Zr at 2.04 Å and 3 Ac (2 at 2.60 and 1 at 2.64 Å)"}, "shortest_distances_of_other_pairs_Å": {"Zr–Zr": 3.73, "Ac–Zr": 3.86, "Ac–Ac": 3.96}, "lowest_mixture_of_other_formulas": [{"formula": "ZrO2", "space_group": "P2_1/c", "share_of_atoms": 0.6, "formation_energy_eV_per_atom": -3.742, "structure_is_from": "the Materials Project"}, {"formula": "AcAs", "space_group": "Fm-3m", "share_of_atoms": 0.4, "formation_energy_eV_per_atom": -1.782, "structure_is_by_analogy": true}], "energy_above_that_mixture_meV_per_atom": 28}, "structure": {"cell": {"a": 3.956, "b": 12.41, "c": 7.466}, "sites": [["Ac", "4c", 0, 0.272, 0.25], ["Zr", "4a", 0, 0, 0], ["As", "4c", 0, 0.5407, 0.25], ["O", "8f", 0, 0.1613, 0.552]], "relaxed_in": "r²SCAN", "before_relaxation": {"source": "a calculated one from the Alexandria database", "space_group": "Cmcm", "cell": {"a": 3.972, "b": 12.495, "c": 7.473}, "sites": [["Ac", "4c", 0, 0.2723, 0.25], ["Zr", "4a", 0, 0, 0], ["As", "4c", 0, 0.5415, 0.25], ["O", "8f", 0, 0.1626, 0.5521]]}}, "notes_on_the_results": {"notes": ["The states at the Fermi level are averaged over about 0.1 eV. The mesh of k-points doesn't resolve so few, so they and the Sommerfeld coefficient are only rough.", "Through its 3 As and 6 O, Ac shares faces with 2 Ac and 2 Zr, edges with 4 Ac and 4 Zr, and corners with 4 Ac and 4 Zr. Through its 4 As and 2 O, Zr shares faces with 2 Ac, edges with 4 Ac and 4 Zr, and corners with 4 Ac and 4 Zr (Zr–As–Zr 159°).", "The formation energy is relative to fcc Ac, ω-Zr (lower in r²SCAN than its usual form), black As (not its usual form) and O₂ molecules.", "No moments survive from a start with parallel spins.", "It has no gap, as the valence and conduction bands overlap, by at least 0.05 eV.", "Its bands, in r²SCAN, touch or overlap only slightly, and that functional can close a real gap."]}, "run_times": {"relaxation_and_ground_state": ["The learned potential PET-MAD, first guess at the structure, which DFT may not use (10 atoms): 16 s on 4 vCPUs (AMD EPYC).", "r²SCAN single point, 5 runs (10 atoms): from 8 s (80 k-points, light settings) to 38 s (48 k-points, spin-polarised) on 4 vCPUs, summing to 1.9 min.", "r²SCAN relaxation (10 atoms, 120 k-points, 7 steps): 83 s on 4 vCPUs (Intel Xeon).", "r²SCAN single point with band energies, 2 runs (10 atoms, 144 k-points): 12 s (bands at 142 k-points) and 29 s (bands at 675 k-points) on 16 vCPUs (AMD EPYC).", "r²SCAN single point with band energies, 3 runs (10 atoms, 144 k-points): from 17 s (bands at 20 k-points) to 21 s (bands at 22 k-points) on 4 vCPUs, summing to 58 s.", "r²SCAN single point with density of states (10 atoms, 96 k-points, 768-point k-mesh for the density of states): 10 s on 16 vCPUs (AMD EPYC).", "r²SCAN+SOC single point with density of states (10 atoms, 96 k-points, 768-point k-mesh for the density of states): 78 s on 16 vCPUs (AMD EPYC).", "r²SCAN+SOC single point with band energies, 2 runs (10 atoms, 96 k-points): 32 s (bands at 14 k-points) and 3.9 min (with a search for the band edges over many further k-points) on 16 vCPUs.", "Together these used 2.1 vCPU-hours."]}}